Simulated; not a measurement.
{"formula": "Cd4TeSe2S", "space_group": "I-42m", "property": "Raman spectrum", "method": {"name": "harmonic modes at Γ, from force constants by displacements in r²SCAN+rVV10, and Born charges and Raman tensors by perturbation theory in r²SCAN, with Placzek's formula for a powder's areas at 532 nm and 300 K, off resonance", "program": "The DFT code, with our own scripts for the modes, their symmetries and their areas", "known_error": "In our tests on 40 insulators, half of 110 measured Raman lines were met within 1.4%, and nine in ten within 7%; the line of largest area was the one that is measured strongest in 8 of 10 crystals (whose spectra we took from memory), and no efficiency was set against a measured one."}, "notes": ["Strongest means of largest area. Widths aren't calculated, and a narrow line may stand taller.", "Only a few kinds of bond are examined in naming a mode's motion, so it may also stretch others.", "The values leave out spin–orbit coupling.", "The remaining notes are on the crystal's structure and ground state.", "Without spin–orbit coupling, a narrow gap in r²SCAN+rVV10 of a compound of Sb, Te, Hg or Tl can be too wide as well as too narrow.", "With spin–orbit coupling a gap in r²SCAN+rVV10 is usually too narrow, so it needn't be nearer the real one than the gap without."], "caution": "Some of these results are doubtful; see the notes after them.", "values": {"lines_allowed_by_symmetry": 14, "strongest_line_cm-1": 127, "strongest_line_percent_of_area": 41, "strongest_line_efficiency_1e-9_per_cm_per_sr": 320, "total_efficiency_1e-9_per_cm_per_sr": 790, "lines": [{"frequency_cm-1": 39, "symmetry": "E", "area_percent_of_strongest": null, "kinetic_energy_and_motion": "Cd 70%, Te 17%"}, {"frequency_cm-1": 52, "symmetry": "E", "area_percent_of_strongest": 39, "kinetic_energy_and_motion": "Cd 81%"}, {"frequency_cm-1": 58, "symmetry": "B1", "area_percent_of_strongest": 6, "kinetic_energy_and_motion": "Cd 74%, Se 26%"}, {"frequency_cm-1": 61, "symmetry": "B2", "area_percent_of_strongest": 2, "kinetic_energy_and_motion": "Cd 71%, Te 23%"}, {"frequency_cm-1": 127, "symmetry": "A1", "area_percent_of_strongest": 100, "kinetic_energy_and_motion": "Cd 100%"}, {"frequency_cm-1": 143, "symmetry": "A1", "area_percent_of_strongest": 2, "kinetic_energy_and_motion": "Cd 100%"}, {"frequency_cm-1": 147, "symmetry": "B2", "area_percent_of_strongest": 3, "kinetic_energy_and_motion": "Te 56%, Cd 43%"}, {"frequency_cm-1": 147, "symmetry": "E", "area_percent_of_strongest": 8, "kinetic_energy_and_motion": "Te 59%, Cd 34%"}, {"frequency_cm-1": 170, "symmetry": "B2", "area_percent_of_strongest": 6, "kinetic_energy_and_motion": "Se 77%, Cd 19%; stretches Cd–Se"}, {"frequency_cm-1": 173, "symmetry": "E", "area_percent_of_strongest": 6, "kinetic_energy_and_motion": "Se 68%, Cd 28%; stretches Cd–Se"}, {"frequency_cm-1": 179, "symmetry": "E", "area_percent_of_strongest": 25, "kinetic_energy_and_motion": "Se 78%, Cd 17%; stretches Cd–Se"}, {"frequency_cm-1": 183, "symmetry": "B1", "area_percent_of_strongest": 14, "kinetic_energy_and_motion": "Se 74%, Cd 26%; stretches Cd–Se"}, {"frequency_cm-1": 262, "symmetry": "E", "area_percent_of_strongest": 24, "kinetic_energy_and_motion": "S 87%; stretches Cd–S"}, {"frequency_cm-1": 269, "symmetry": "B2", "area_percent_of_strongest": 10, "kinetic_energy_and_motion": "S 90%; stretches Cd–S"}], "optical_modes_by_where_symmetry_allows_them": {"Raman": "2A1 + 2B1", "Raman and infrared": "4B2 + 6E", "neither Raman nor infrared": "A2"}, "mean_electronic_permittivity": 6.57}, "structure": {"cell": {"a": 6.148, "c": 12.239}, "sites": [["Cd", "8i", 0.2318, 0.2318, 0.6266], ["Te", "2a", 0, 0, 0], ["Se", "4d", 0, 0.5, 0.25], ["S", "2b", 0, 0, 0.5]], "relaxed_in": "r²SCAN+rVV10", "starting_structure": "a calculated one from the Alexandria database"}, "ground_state": {"method": "r²SCAN+rVV10", "program": "dft", "energy_above_hull_meV_per_atom": 11, "magnetic_order": "none"}, "notes_on_the_results": {"notes": ["Its lines under 50 cm⁻¹ aren't counted among the strongest, in the shares or in the efficiencies. They lie close to the laser's own line, and their areas go nearly as the inverse square of an unsure frequency. As calculated, and in percent of the strongest line above 50 cm⁻¹, the area is 7 at 39 cm⁻¹.", "In the vibration at 127 cm⁻¹, with the largest move of an atom taken as 0.1 Å, the first-order changes of length include +0.04 Å for Cd–S (2.54 Å long), +0.02 Å for Cd–Se (2.65 Å long) and −0.10 Å for Cd–Te (2.80 Å long).", "With a least direct gap of only 1.08 eV in r²SCAN+rVV10, the Raman strengths are rough, and in our test a gap of 1.2 eV gave ZnO the wrong strongest line. They grow fast as a gap narrows, so any error in the gap shows in them, and a laser of 2.33 eV that is near the real gap, or above it, gives other strengths, by resonance.", "Polar modes are given at their transverse frequencies, with only the Raman area that is scattered within about 15 cm⁻¹ of those. Their longitudinal and oblique waves scatter at other frequencies, up to 285 cm⁻¹, and are left out of the lines, the total and the shares.", "A separate calculation of its harmonic spectrum, by frozen waves, found no imaginary mode at its own wavevectors."]}, "run_times": {"this_property": ["r²SCAN+rVV10 finite-difference Γ-point phonons with their ground state (8 atoms, 5×5×5 k-mesh): 70 s on 16 vCPUs (AMD EPYC).", "r²SCAN DFPT permittivity and Born charges with their ground state (8 atoms, 5×5×5 k-mesh, 7×7×7 k-mesh for the density and further k-points of its own for the field's response): 80 s on 16 vCPUs (AMD EPYC).", "r²SCAN DFPT Raman tensors and χ⁽²⁾ with their ground state (8 atoms, 4×4×4 k-mesh, 9×9×9 k-mesh for the density and further k-points of its own for the field's response): 7.8 min on 16 vCPUs (AMD EPYC).", "Together these used 2.7 vCPU-hours."]}}